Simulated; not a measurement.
{"formula": "Y4RhIr3", "space_group": "P4/mmm", "property": "electric field gradients and quadrupole couplings", "method": {"name": "r²SCAN", "program": "dft", "known_error": "These runs use the DFT code's usual PAW data, as the ground state did."}, "notes": ["The gradients are for atoms at rest. Vzz is the tensor's principal value of largest size. A coupling is the size of eQVzz/h, for the isotope's tabulated quadrupole moment Q (Stone, IAEA, INDC(NDS)-0833, 2021). A site's number counts its element's sites in the structure's order.", "Spin–orbit coupling is left out, which can move the gradients at and beside Ir. In our tests it moved some heavy elements' by next to nothing, and Bi's in Bi₂Se₃ by over half.", "The gradients are those of the magnetic state, whose order, uneven filling of the orbitals or slight distortion can give a site a gradient or an asymmetry that the structure's symmetry forbids. Where it makes a site's atoms differ, the largest is given. An NQR line leaves out the hyperfine field of that order, which would split it."], "caution": "Some of these results are doubtful; see the notes after them.", "values": {"sites": {"Y": {"Vzz_1e21_V_per_m2": -1.47, "asymmetry": 0.42}, "Rh": {"Vzz_1e21_V_per_m2": -1.71, "asymmetry": 0.0}, "Ir1": {"Vzz_1e21_V_per_m2": -5.01, "asymmetry": 0.0, "Vzz_axis": "along c", "isotope": "191Ir", "quadrupole_coupling_size_MHz": 98.9, "highest_NQR_line_MHz": 49.4}, "Ir2": {"Vzz_1e21_V_per_m2": -2.23, "asymmetry": 0.0, "Vzz_axis": "along c", "isotope": "191Ir", "quadrupole_coupling_size_MHz": 44.1, "highest_NQR_line_MHz": 22.0}, "Ir3": {"Vzz_1e21_V_per_m2": -3.2, "asymmetry": 0.0, "Vzz_axis": "along c", "isotope": "191Ir", "quadrupole_coupling_size_MHz": 63.1, "highest_NQR_line_MHz": 31.6}}}, "structure": {"cell": {"a": 4.859, "c": 6.758}, "sites": [["Y", "4i", 0, 0.5, 0.2503], ["Rh", "1a", 0, 0, 0], ["Ir", "1b", 0, 0, 0.5], ["Ir", "1c", 0.5, 0.5, 0], ["Ir", "1d", 0.5, 0.5, 0.5]], "relaxed_in": "r²SCAN", "starting_structure": "a calculated one from the Alexandria database"}, "ground_state": {"method": "r²SCAN", "program": "dft", "energy_above_hull_meV_per_atom": 2, "magnetic_order": "ferromagnetic", "kind_of_order_is_decided_in_this_method": false}, "notes_on_the_results": {"notes": ["At Ir2, a coarser mesh of k-points changes the gradient by 8%.", "At Ir3, a coarser mesh of k-points changes the gradient by 7%.", "By Löwdin's projections in the DFT code, Ir1's d orbitals hold 8.13 electrons, and dxy + dx²−y² − (dxz + dyz)/2 − dz² is −0.01, with z along the axis of Vzz; Ir2's d orbitals hold 8.15 electrons, and dxy + dx²−y² − (dxz + dyz)/2 − dz² is +0.04, with z along the axis of Vzz; Ir3's d orbitals hold 8.14 electrons, and dxy + dx²−y² − (dxz + dyz)/2 − dz² is +0.02, with z along the axis of Vzz. These counts move charge from anions to cations, so they compare only between sites with like neighbours, and to about 0.03 electron. A positive imbalance makes Vzz more positive, but uneven p orbitals, which aren't counted, often outweigh it.", "The gradient at Ir1, Ir2 and Ir3 is less sure than the known error says.", "At Y and Rh, a coarser mesh of k-points may change the gradient by up to a quarter, or by 0.04 × 10²¹ V/m² where it is small.", "The remaining notes are on the crystal's structure and ground state.", "The magnetic order is undecided, since the lowest states are too close to rank with confidence. DFT often gives a metal weak moments that the real one lacks, so this one's may not be real."]}, "run_times": {"this_property": ["r²SCAN single point with electric field gradients (8 atoms, 2,592 k-points, spin-polarised): 48 s on 16 vCPUs (Intel Xeon).", "r²SCAN single point with electric field gradients on a coarser k-mesh as a check (8 atoms, 1,210 k-points, spin-polarised): 4.0 min on 4 vCPUs (Intel Xeon).", "r²SCAN single point (8 atoms, 576 k-points, spin-polarised): 84 s on 4 vCPUs (AMD EPYC).", "Together these used 34 vCPU-minutes."]}}